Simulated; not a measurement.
{"material": "rutile TiO₂ with 2 Pb for Ti and 2 O vacancies in 8 formula units, in the lowest arrangement found, stress-free", "wanted": "its permittivity, soft modes and gap, as a capacitor's dielectric", "series": ["rutile TiO₂ with 2 M for Ti and 2 O vacancies in 8 formula units, in the lowest arrangement found, stress-free: M changes", "rutile TiO₂ with n times 1 Pb for Ti and 1 O vacancy, in the lowest arrangement found, stress-free: the share changes"], "method": "Plane-wave PAW DFT in VASP 6.6.1 (a patched build, r10 and r13), at 0 K and without spin, in a neutral periodic cell, Ti₆Pb₂O₁₄. It has a cutoff of 600 eV, mostly the GW potentials, a correction for Pulay stress, and 16 k-points, moved a quarter of a step off Γ. The learned potential PET-MAD relaxed all 96 distinct arrangements of the added and missing atoms. It then searched for distortions from 222 shaken starts, and PBEsol relaxed its lowest minimum. The arrangements had two searches, of which the second and longer favoured symmetric ones, and replaced the first only if PBEsol put it 3 meV per formula unit lower. As the cell repeats, its added Pb atoms form endless rows of sites under 4.7 Å apart. Each functional relaxed the atoms and the lattice itself, and went on downhill wherever a vibration at Γ was unstable, alone or with a strain, whose stiffness was taken from the learned potential. So only distortions with this cell's period were tried. Force constants are by central differences: along all 63 directions in PBEsol, and along the soft and polar ones (13 in r²SCAN+rVV10 and 13 in the LDA) in the others, with PBEsol's between the rest. Optical permittivities and Born charges are by perturbation theory, which VASP doesn't have for meta-GGAs. So each permittivity that is labelled r²SCAN+rVV10 has that functional's structure and forces, but PBEsol's optical part and Born charges on that structure. For fields of 1 MV/cm, the atoms are relaxed at fixed strain under the field's forces on their zero-field Born charges, with the symmetry that the field leaves. Gaps are on a finer mesh through Γ. A hybrid's is for the r²SCAN+rVV10 structure, as PBEsol's gap there plus the hybrid's change from it on a coarse mesh. The dielectric-dependent hybrid is PBE0 with its share of exact exchange set to 1 over PBEsol's mean optical permittivity there.", "definitions": "Permittivities are relative and at fixed strain, for one domain with classical ions at 0 K, and have no part from moving walls, hopping defects or carriers. a, b and c are the conventional axes of the ideal rutile structure, as this cell deforms them. Where it shears them, values along a, b and c are along the three perpendicular directions that lie nearest to them. A mean is a third of the trace. A numerical range is for every force constant being 0.1 eV/Å² stiffer or softer, and a permittivity is given as over a value where a direction that carries a dipole is too flat to resolve. The permittivity between two fields is the change in electric displacement over the change in field, each applied to the relaxed cell. An axis's soft mode is the lowest transverse vibration that gives at least a tenth of the ions' permittivity along it, or else the one that gives most. Where several give about a tenth, a slight change in the forces can change which that is. A negative frequency is an imaginary one. A polar distortion is one that allows a polarisation which the ions on their ideal sites wouldn't, and may be only a dopant's off-centring. Shifts are from the nearest ideal sites, less the anions' mean shift. Their polarisation has no part from the electrons, and includes that of the atoms that move around a dopant or vacancy, which isn't ferroelectricity. Space groups hold within 0.012 Å, and coordinations are Hoppe's effective ones. A cell's framework is the bonds of the cations on Ti's sites, up to 1.3 times each one's mean length. The cell counts as its phase while it keeps most of the ideal framework's bonds, gains few others, and keeps roughly its shape, so it may be tilted, distorted, or rebuilt around a dopant.", "known_errors": ["Against measurements, where the first method is judged by marks that were set beforehand. In these checks alone, a cell with any polar distortion counts as having a 1/ε of 0, since none of the measured crystals is ferroelectric.", "1/ε of rutile, anatase, SnO₂ and GeO₂ at room temperature, in r²SCAN+rVV10, PBEsol and the LDA: 7 values are off by a mean 27%, 31% and 21%, or with signs −23%, −31% and −19% (mark 20%). That misses.", "1/ε of rutile, titanates and BaZrO₃ under 50 K, in r²SCAN+rVV10, PBEsol and the LDA: 6 values are off by a mean 32%, 49% and 31%, or with signs −27%, −49% and −2.7% (mark 20%). That misses.", "1/ε between undoped oxides or their axes, in r²SCAN+rVV10, PBEsol and the LDA: 20 changes are off by 23%, 24% and 26% of their mean size (mark 50%); the sign is right in 20, 20 and 20 of 20 (mark 80%). That passes. Scored again afterwards, with each polar cell's own permittivity: 20 changes are off by 24%, 26% and 26% of their mean size; the sign is right in 20, 19 and 20 of 20.", "1/ε with doping or alloying, in rutile, perovskites and MgO, where Al in rutile has only a sign, in r²SCAN+rVV10, PBEsol and the LDA: 7 changes are off by 132%, 122% and 136% of their mean size (mark 50%); the sign is right in 8, 5 and 7 of 10 (mark 80%). That misses. Scored again afterwards, with each polar cell's own permittivity: 7 changes are off by 62%, 72% and 63% of their mean size; the sign is right in 8, 6 and 7 of 10.", "SrTiO₃'s permittivity between ±1 MV/cm at room temperature, from a fit that is probably extrapolated, and which of two directions in rutile a field lowers more, in r²SCAN+rVV10, PBEsol and the LDA: 1 value is off by 39%, 54% and 17%, or with signs 39%, 54% and 17% (mark 30%); the sign is right in 1, 1 and 1 of 1 (mark 100%). That misses.", "Undoped oxides' soft modes at room temperature, in r²SCAN+rVV10, PBEsol and the LDA: 11 values are off by a mean 17%, 27% and 15%, or with signs −14%, −27% and −9% (mark 15%). That misses.", "Undoped oxides' lattice constants at room temperature, in r²SCAN+rVV10, PBEsol and the LDA: 12 values are off by a mean 0.2%, 0.3% and 1.2%, or with signs −0.2%, −0.3% and −1.2% (mark 0.5%). That passes.", "Undoped oxides' optical permittivity, which for the first method is PBEsol's on its structure, in r²SCAN+rVV10, PBEsol and the LDA: 7 values are off by a mean 15%, 16% and 15%, or with signs 15%, 16% and 15% (mark 10%). That misses.", "Undoped oxides' gaps, mostly optical ones, in HSE06, the dielectric-dependent hybrid, r²SCAN+rVV10, PBEsol and the LDA: 18 values are off by a mean 8%, 6%, 29%, 42% and 40%, or with signs −2.6%, 3.0%, −29%, −42% and −40% (mark 10%); 11 changes are off by 38%, 20%, 38%, 48% and 43% of their mean size (mark 50%); the sign is right in 10, 11, 10, 9 and 10 of 11 (mark 80%). That passes.", "Undoped rutile TiO₂ is much too soft here. Its permittivity in r²SCAN+rVV10 is about 270 along a and 440 along c, against a measured 90 and 167 at room temperature, and 115 and 251 at 4 K (Samara and Peercy). So it probably turns polar too readily with strain or dopants. In PBEsol even the stress-free crystal distorts, by its vibration at (½, ½, ¼), which the real one doesn't.", "A ferroelectric cell's permittivity is that of one frozen domain. So a dopant or strain that makes it more polar can lower it here, and yet raise it at room temperature, by bringing the Curie point nearer. No such permittivity has a check against measurements.", "A finer k-mesh moved a soft mode's force constant by up to 0.1 eV/Å² in rutile, anatase and SrTiO₃, which is about 3% of a permittivity of 100, and 30% of one of 1,000. Equivalent axes can differ by as much. Four cases were repeated whole on finer meshes, which moved their gaps by under 1%.", "In the first 63 repeats in Quantum ESPRESSO, with other potentials, PBEsol's 1/ε differed by a median 3%. Soft crystals differed more: KTaO₃'s permittivity was about 330 here and 2,500 there, and BaO's 109 and 75.", "A doped cell is one arrangement, and not an average over them. So the arrangement, and the cell's shape, can decide the sign of a change, and of a trend with the share.", "The learned potential slightly favours polar forms. Of the first 135 cells that were searched again from another seed, two ended lower, by 1 and 4 meV per formula unit. "], "doubts": ["Some of these results are doubtful; see the notes after them."], "static_permittivity_along_a_b_c": {"r²SCAN+rVV10": [60.6, 60.6, 38.5], "PBEsol": [63.4, 63.4, 41.4], "LDA": [60.5, 60.5, 41.1]}, "mean_static_permittivity": {"r²SCAN+rVV10": 53.2, "PBEsol": 56.0, "LDA": 54.0}, "principal_static_permittivities": {"r²SCAN+rVV10": [37.3, 54.7, 67.7], "PBEsol": [40.0, 57.3, 70.8], "LDA": [40.9, 59.2, 62.0]}, "optical_permittivity_along_a_b_c": {"PBEsol on the r²SCAN+rVV10 structure": [6.99, 6.99, 6.85], "PBEsol": [6.97, 6.97, 6.84], "LDA": [7.15, 7.15, 7.11]}, "along b (the most polarisable axis in PBEsol)": {"static_permittivity's_numerical_range": {"r²SCAN+rVV10": [58.1, 64.0], "PBEsol": [60.5, 67.4], "LDA": [58.2, 63.4]}, "permittivity_between_fields_of_±1_MV_per_cm": {"r²SCAN+rVV10": 60.8, "PBEsol": 64.0, "LDA": 60.6}, "polarisation_gained_in_each_field_uC_per_cm2": {"r²SCAN+rVV10": [5.36, 5.22], "PBEsol": [5.66, 5.5], "LDA": [5.23, 5.32]}, "energy_stored_in_each_field_J_per_cm3": {"r²SCAN+rVV10": [2.7, 2.58], "PBEsol": [2.86, 2.73], "LDA": [2.6, 2.67]}}, "soft_mode_along_a_b_c_per_cm": {"r²SCAN+rVV10": [138, 138, 47], "PBEsol": [128, 128, 47], "LDA": [135, 135, 52]}, "its_share_of_the_ions'_permittivity": {"r²SCAN+rVV10": [0.21, 0.21, 0.41], "PBEsol": [0.2, 0.2, 0.4], "LDA": [0.13, 0.13, 0.35]}, "the_cell's_lowest_and_highest_optical_vibration_per_cm": {"PBEsol": [29, 823]}, "gap_eV": {"r²SCAN+rVV10": 2.41, "PBEsol": 2.06, "LDA": 1.99, "HSE06": 3.33, "dielectric-dependent hybrid": 3.22}, "dielectric-dependent_hybrid's_share_of_exact_exchange": 0.144, "space_group": {"r²SCAN+rVV10": "Cm, with a polar distortion", "PBEsol": "Cm, with a polar distortion", "LDA": "Cm, with a polar distortion"}, "a_b_c_A": {"r²SCAN+rVV10": [4.634, 4.634, 3.04], "PBEsol": [4.636, 4.636, 3.042], "LDA": [4.591, 4.591, 3.004]}, "angles_deg": {"r²SCAN+rVV10": [89.4, 90.6, 93.0], "PBEsol": [89.2, 90.8, 93.1], "LDA": [89.5, 90.5, 92.9]}, "volume_per_formula_unit_A3": {"r²SCAN+rVV10": 32.59, "PBEsol": 32.64, "LDA": 31.62}, "mean_polar_shift_of_Ti_along_a_b_c_A": {"r²SCAN+rVV10": [-0.018, 0.018, 0.096], "PBEsol": [-0.02, 0.02, 0.104], "LDA": [-0.01, 0.01, 0.103]}, "polarisation_of_the_ions'_shifts_by_formal_charges_uC_per_cm2": {"r²SCAN+rVV10": 39.8, "PBEsol": 40.6, "LDA": 39.3}, "what_explains_them_in_r²SCAN+rVV10": {"by_element": {"Ti": {"mean_bond_A": 1.914, "shortest_bond_A": 1.765, "coordination": 4.9, "largest_shift_A": 0.49, "mean_PBEsol_born_charge_along_a_b_c_e": [5.85, 5.85, 5.49]}, "Pb": {"mean_bond_A": 2.385, "shortest_bond_A": 2.207, "coordination": 4.4, "largest_shift_A": 1.42, "mean_PBEsol_born_charge_along_a_b_c_e": [3.47, 3.47, 3.31]}, "O": {"largest_shift_A": 0.19, "mean_PBEsol_born_charge_along_a_b_c_e": [-3.0, -3.0, -2.82]}}, "framework's_bonds": {"ideal": 42, "lost": 1, "new": 5}, "cations_on_the_sites_beside_each_anion_vacancy": ["Pb Pb Ti", "Pb Pb Ti"], "valence_edge": {"over_the_mean_potential_at_the_oxygen_cores_eV": 122.71, "elements'_shares": {"O": 0.74, "Pb": 0.2, "Ti": 0.05}}, "conduction_edge": {"over_the_mean_potential_at_the_oxygen_cores_eV": 125.12, "elements'_shares": {"Ti": 0.82, "O": 0.09, "Pb": 0.09}}}, "changes": {"from": "rutile TiO₂, stress-free", "1000 over the mean static permittivity": {"r²SCAN+rVV10": 15.7, "PBEsol": 15.7, "LDA": 14.4, "methods_agree_on_the_sign": "yes"}, "the permittivity between fields of ±1 MV/cm along the most polarisable axis": {"r²SCAN+rVV10": -243.2, "PBEsol": -351.0, "LDA": -211.4, "methods_agree_on_the_sign": "yes"}, "the gap, in eV": {"r²SCAN+rVV10": 0.2, "PBEsol": 0.19, "LDA": 0.15, "HSE06": -0.07, "dielectric-dependent hybrid": 0.22, "methods_agree_on_the_sign": "no"}}, "r²SCAN+rVV10_structure": {"cell_A": [[4.51, 4.511, 0.0], [4.754, -4.754, -0.05], [-4.6, 0.089, -6.056]], "fractional_positions": {"Ti": "0.3938 0.9193 0.7875; 0.1446 0.6405 0.2893; 0.2317 0.2392 0.4635; 0.6356 0.1561 0.2712; 0.7139 0.7229 0.4279; 0.4790 0.5073 0.9580", "Pb": "0.8959 0.2288 0.7919; 0.9562 0.7827 0.9124", "O": "0.3751 0.2014 0.7501; 0.3767 0.5993 0.7534; 0.0460 0.7760 0.5211; 0.4750 0.7760 0.5211; 0.1383 0.3674 0.2766; 0.1374 0.9376 0.2747; 0.2097 0.5360 0.0230; 0.5465 0.2566 0.4905; 0.9440 0.2566 0.4905; 0.6178 0.4328 0.2355; 0.3013 0.0217 0.9995; 0.6982 0.0217 0.9995; 0.6199 0.8341 0.2398; 0.8133 0.5360 0.0230"}}, "notes_on_the_results": {"doubts": ["From some starts the learned potential relaxed the rutile cell into another structure, which it put about 109 meV per formula unit lower, so that cell is probably only metastable.", "The rutile cell is partly rebuilt, since its framework has 5 bonds that the ideal phase lacks.", "In r²SCAN+rVV10, PBEsol and the LDA the cell is polar, so its permittivity may be a frozen ferroelectric's, and far from that at room temperature."]}, "run_times": ["a search with the learned potential PET-MAD, 4 runs (22 atoms): 239 to 436 s each on 16 vCPUs (AMD EPYC).", "a search with the learned potential PET-MAD, 4 runs (22 atoms): 227 to 515 s each on 32 vCPUs (AMD EPYC).", "PBEsol relaxation in VASP, 22 runs (22 atoms): 69 to 1,238 s each on 16 vCPUs (AMD EPYC, Intel Xeon).", "PBEsol forces on displaced atoms in VASP, 9 runs (22 atoms): 890 to 1,724 s each on 16 vCPUs (AMD EPYC, Intel Xeon).", "r²SCAN+rVV10 relaxation in VASP, 13 runs (22 atoms): 314 to 1,434 s each on 16 vCPUs (AMD EPYC, Intel Xeon).", "PBEsol permittivity and Born charges by perturbation theory in VASP, 3 runs (22 atoms): 779 to 1,583 s each on 16 vCPUs (AMD EPYC).", "r²SCAN+rVV10 forces on displaced atoms in VASP, 4 runs (22 atoms): 968 to 1,276 s each on 16 vCPUs (AMD EPYC, Intel Xeon).", "LDA relaxation in VASP, 10 runs (22 atoms): 72 to 415 s each on 16 vCPUs (AMD EPYC, Intel Xeon).", "LDA forces on displaced atoms in VASP, 4 runs (22 atoms): 108 to 750 s each on 16 vCPUs (AMD EPYC, Intel Xeon).", "r²SCAN+rVV10 relaxation under constant forces in VASP, 2 runs (22 atoms): 1,115 to 1,681 s each on 16 vCPUs (AMD EPYC, Intel Xeon).", "r²SCAN+rVV10 levels on a fine mesh in VASP (22 atoms): 473 s on 16 vCPUs (Intel Xeon).", "PBEsol relaxation under constant forces in VASP, 2 runs (22 atoms): 178 to 319 s each on 16 vCPUs (AMD EPYC, Intel Xeon).", "PBEsol levels on a fine mesh in VASP, 6 runs (22 atoms): 177 to 315 s each on 16 vCPUs (AMD EPYC, Intel Xeon).", "LDA permittivity and Born charges by perturbation theory in VASP (22 atoms): 1,414 s on 16 vCPUs (AMD EPYC).", "LDA relaxation under constant forces in VASP, 2 runs (22 atoms): 245 to 380 s each on 16 vCPUs (AMD EPYC).", "LDA levels on a fine mesh in VASP (22 atoms): 325 s on 16 vCPUs (AMD EPYC).", "HSE06 single point in VASP, 5 runs (22 atoms): 406 to 741 s each on 32 vCPUs (AMD EPYC, Intel Xeon).", "dielectric-dependent hybrid single point in VASP (22 atoms): 641 s on 32 vCPUs (AMD EPYC).", "a relaxation with the learned potential PET-MAD, 4 runs (22 atoms): 50 to 65 s each on 8 vCPUs (AMD EPYC)."]}